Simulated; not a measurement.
{"step": "Ti(N(CH3)2)3(Cp)* → Ti(CH3NCH2)(N(CH3)2)2(Cp)* + H*", "covered_by": "I*, 8 in the cell, or 4.4 a nm²", "abbreviations": {"Cp": "cyclopentadienyl, C5H5"}, "face": "C54-TiSi₂(111)", "about": "Part of a network of reactions for the thermal atomic layer deposition of TiSi2 on itself. The slab was cut from the crystal at rev-vdW-DF2's lattice (a = 4.805, b = 8.267, c = 8.541 Å), and is 6.9 Å thick, with its lowest 42% of atoms held and Si outermost. In rev-vdW-DF2 it had the lowest surface energy of 26 endings of 9 low-index faces that aren't polar, each in its smallest cell, at chemical potentials midway between those of the film's equilibria with its two neighbouring solids. In rev-vdW-DF2's tests of this slab with Cl, CO and an adatom, a finer k-mesh than the energies' moved an energy of adsorption by up to 0.01 eV (1.1%), a wider cell (where the site was the same) by 0.006 eV (0.5%), and more held layers by 0.04 eV (3.5%), where the percentages are of those energies' mean size. The film is taken to be this form of the crystal, though it may grow in another, or be amorphous.", "method": "Plane-wave PAW DFT in our DFT code. rev-vdW-DF2 made the structures and vibrations, from starts that learned potentials proposed, and r²SCAN+rVV10, optB88-vdW and RPBE are single points on those structures. optB88-vdW is close kin to rev-vdW-DF2, so their agreement shows little. RPBE has no dispersion, so it binds large fragments too weakly, to the slab and to each other. A star marks what is adsorbed. Energies are electronic, with no zero-point energy unless they say so. PET-MAD ran with D3 dispersion. The slab is Ti32Si64, with its lowest 40 atoms held, in a cell of 1.82 nm² by 30 Å, with a dipole correction. Its k-mesh is 2×2 shifted for structures and 2×2 shifted for energies, which are extrapolated from a Gaussian smearing of 0.2 eV. Each energy had a search for lower electronic states. rev-vdW-DF2's also tested for a magnet, and the other methods have spin only where it found one. In a bond or a structure the slab's atoms are marked (s) and the layer's (l), and z is from the slab's highest atom under the layer alone. Atoms count as bonded within 1.22 times the sum of their covalent radii plus 0.1 Å, and hollows of different stacking aren't told apart. Wavenumbers are with the slab held still, so by the reduced mass the stretch of a bond to one of its atoms is too low, by up to about half where that atom is much the lighter. The layer is held still too, so the stretch of a heavy atom's bond to one of its light atoms can be several times too low. The layer's copies are spectators, and whatever the equation names is added to them. Every structure has that same count, which stay whole on the slab but are arranged anew, and its energy is taken against the layer alone, as its own search arranged it, which needn't be the lowest way. What is added can squeeze the spectators into the rest of a small cell, which can cost more than on a wide face at this coverage. Only a metal atom that is added, bare or in a complex, may bond to spectators, and not if one of its ligands is their like. Any other bond to one counts as another species, and so as another step. Whether such a layer would form, or last at a process's temperature, isn't tested here. Each reactant and product is at its lowest found, in a cell of its own with the whole layer. But Ti(N(CH3)2)3(Cp)* was sought by landing the free molecule, so a lower form may lie behind a barrier. A path may pass through such a form, and the values still count from the given one.", "the_layer_alone_in_rev-vdW-DF2": {"copies_by_their_bonds": {"I to 1 Si and 1 Ti": 8}}, "search": "The learned potential PET-MAD began 18 scans and 40 guesses with the bonds half made, tried tops in 80 further arrangements of the spectators, and refined the lowest. DFT tried 3 of its lowest paths, and a lower one may exist. Moves between sites, of the spectators too, are taken to be faster than the step.", "known_errors": ["Against 15 barriers of small molecules on Ru, Rh, Ir and NiAl, derived from measurements (three are those of functionals that match molecular beams, one of them RPBE), the mean absolute error was 0.41 eV (46% of the mean size) in rev-vdW-DF2, 0.50 (55%) in r²SCAN+rVV10, 0.35 (39%) in optB88-vdW and 0.16 (18%) in RPBE. On average rev-vdW-DF2 put the 7 from the gas 0.56 eV (77%) too low, the 5 splittings on the surface 0.29 eV (31%) too low and the 3 recombinations 0.28 eV (22%) too high. In rev-vdW-DF2, 29 differences between them of over 0.2 eV (0.87 on average) were 58% off, and 86% had the right sign. So rev-vdW-DF2 missed our pass mark (0.2 eV and 25%, with differences under 50% off and 85% right in sign). RPBE met it. Trends between faces are barely tested. No measured case had a halogen, a precursor or a large ligand, or was on Mo or a silicide.", "In all 26 whole reactions that were checked against tabulated enthalpies (of metal halides, carbonyls and RuO₄), all four methods put the way from the gaseous precursor to the film too far uphill, by a mean 1.6 to 1.9 eV a molecule (47% to 57% of the mean size). Their spread doesn't show this error, and how it's shared among the steps is unknown.", "That check is of clean faces. Among spectators only two values were checked, water's binding among O on Ru and CO's barrier to burning among O on Rh (with 0.44 of a layer, against the measured 0.5), and the mean absolute error was 0.18 eV (20% of the mean size) in rev-vdW-DF2, 0.33 (37%) in r²SCAN+rVV10, 0.18 (21%) in optB88-vdW and 0.27 (30%) in RPBE. These are too few for a pass.", "A lower arrangement may exist. A fragment that is no step's reactant has seldom had such a start.", "Of 161 random states and tops on covered faces, a search twice as long from another seed found one lower by over 0.1 eV for 29 (18%), by 1.12 eV at most, and only a higher one for 25. It found one for 1 of the 2 that had none.", "In 14 random cases with no spin in the narrower cells, VASP's r²SCAN+rVV10 gave the saddles' heights over their two ends within 0.008 eV of this program's on average (1.0% of their mean size), and 0.04 eV at worst."], "outcome": "The top is a saddle that was converged on DFT's forces, with a negative curvature along its mode. DFT relaxations from its two sides gave the structures before and after it. Those could stop at 0.05 eV/Å, so either may be a shelf and no true minimum.", "top_above_the_reactants_eV": {"covered": {"rev-vdW-DF2": 0.69, "r²SCAN+rVV10": 0.74, "optB88-vdW": 0.62}, "clean": {"rev-vdW-DF2": 1.11, "r²SCAN+rVV10": 1.12, "optB88-vdW": 1.13, "RPBE": 1.3}}, "top_above_the_free_molecule_eV": {"covered": {"rev-vdW-DF2": 0.11, "r²SCAN+rVV10": 0.14, "optB88-vdW": -0.19, "RPBE": 2.01, "range": "2.20 eV, 359% of their mean size (0.33 eV without RPBE)", "signs": "differ"}, "clean": {"rev-vdW-DF2": -0.13, "r²SCAN+rVV10": -0.24, "optB88-vdW": -0.25, "RPBE": 1.78}}, "rise_of_the_top_from_the_clean_face_eV": {"rev-vdW-DF2": 0.24, "r²SCAN+rVV10": 0.38, "optB88-vdW": 0.05, "RPBE": 0.22, "range": "0.33 eV, 148% of their mean size (0.33 eV without RPBE)", "signs": "agree"}, "rates": {"about": "By transition-state theory, at kT/h over the highest in free energy of the top and the two sides, with no tunnelling, diffusion or count of equivalent paths. Where two fragments meet, a constant is per site, and is to be multiplied by both coverages. The adsorbate's atoms vibrate harmonically on a rigid slab, with imaginary modes and those under 50 cm⁻¹ raised to that, which understates the entropy of what is loosely bound. They leave out the layer's own vibrations and the entropy of its arrangements. The products apart have no energy here, so no rise to them is counted.", "°C": [200, 300, 400], "forward": {"rev-vdW-DF2_zero_point_change_to_the_top_eV": -0.09, "rev-vdW-DF2_prefactor_over_the_top_at_300_°C_per_s": "1.8e+11", "log10_rate_constant_per_s": {"rev-vdW-DF2": [5.0, 6.1, 6.8], "r²SCAN+rVV10": [4.4, 5.6, 6.4], "optB88-vdW": [5.6, 6.6, 7.3], "RPBE": [-1.5, 0.7, 2.3], "range": [7.1, 5.9, 5.0], "range_without_RPBE": [1.2, 1.0, 0.9]}}, "from_the_gas": {"about": "Of an ideal gas that is trapped at every collision, and then either leaves or takes this step, on 15 sites a nm². It assumes a free way to where the path begins, which may be a ready hole in the layer, so the real chance may be orders of magnitude lower.", "collisions_per_site_and_s_at_10_Pa": [5200.0, 4700.0, 4300.0], "log10_chance_per_collision_if_the_way_in_is_free": {"rev-vdW-DF2": [-7.7, -7.5, -7.3], "r²SCAN+rVV10": [-8.1, -7.8, -7.5], "optB88-vdW": [-4.5, -4.8, -5.0], "RPBE": [-27.9, -24.1, -21.5], "range": [23.4, 19.3, 16.5], "range_without_RPBE": [3.6, 3.0, 2.5]}}}, "in_rev-vdW-DF2": {"apart": {"Ti(N(CH3)2)3(Cp)*": "it lies clear of the slab"}, "along_the_path": {"before": {"eV_against_the_top_on_the_structures_mesh": -0.63, "parting_C7–H9_Å": 1.11, "bonded": "it lies clear of the slab"}, "top": {"eV_against_the_top_on_the_structures_mesh": 0.0, "parting_C7–H9_Å": 1.59, "bonded": "H to 1 Si"}, "after": {"eV_against_the_top_on_the_structures_mesh": -0.1, "parting_C7–H9_Å": 2.25, "bonded": "H to 1 Si"}}, "at_the_top": {"bonds_to_the_slab_Å": {"H9–Si(s)": [1.67]}, "own_bonds_Å": {"Ti1–N6": 2.1, "C2–N6": 1.46, "N6–C7": 1.33, "Ti1–N15": 1.93, "C11–N15": 1.45, "N15–C16": 1.45, "Ti1–N24": 1.9, "C20–N24": 1.45, "N24–C25": 1.47, "Ti1–C29": 2.36, "Ti1–C31": 2.39, "C29–C31": 1.42, "Ti1–C33": 2.42, "C31–C33": 1.41, "Ti1–C35": 2.39, "C33–C35": 1.42, "Ti1–C37": 2.37, "C29–C37": 1.42, "C35–C37": 1.42}, "bader_charge_e": 0.1, "bader_charges_e": {"Ti1": 1.89, "C2": 0.32, "N6": -1.19, "C7": 0.51, "C11": 0.34, "N15": -1.09, "C16": 0.34, "C20": 0.35, "N24": -1.09, "C25": 0.3, "C29": -0.16, "C31": -0.14, "C33": -0.12, "C35": -0.14, "C37": -0.13}, "work_function_eV": {"the_layer_alone": 4.77, "with_it": 3.74}, "wavenumbers_cm-1": "512i 25 30 44 55 64 70 91 94 121 125 132 153 158 165 189 193 202 207 211 217 244 251 267 272 279 286 327 345 362 369 383 414 527 554 567 575 596 600 789 801 805 831 834 888 898 917 933 950 985 1007 1017 1031 1033 1050 1053 1057 1061 1067 1088 1100 1103 1108 1128 1131 1132 1226 1234 1236 1249 1250 1359 1367 1382 1386 1394 1399 1407 1410 1412 1417 1424 1425 1430 1434 1435 1437 1440 1451 1454 1456 1506 2863 2869 2874 2880 2894 2903 2916 2919 2924 2947 2977 2986 3002 3014 3049 3049 3059 3111 3125 3132 3141 3151", "to_the_nearest_spectators_Å": ["H8–I(l) 2.72", "H4–I(l) 3.06", "C2–I(l) 3.58"], "structure_Å": "Ti1 0.00 0.00 5.20; C2 1.48 2.60 4.49; H3 2.07 2.53 5.42; H4 2.06 3.17 3.74; H5 0.56 3.17 4.72; N6 1.17 1.26 4.00; C7 1.71 0.90 2.85; H8 1.71 -0.17 2.60; H9 0.86 1.18 1.53; H10 2.55 1.49 2.44; C11 -0.42 2.13 7.26; H12 -1.13 1.98 8.09; H13 -0.97 2.56 6.41; H14 0.32 2.89 7.59; N15 0.25 0.89 6.90; C16 0.95 0.35 8.05; H17 0.26 0.19 8.89; H18 1.73 1.05 8.40; H19 1.43 -0.61 7.81; C20 0.71 -3.06 5.49; H21 -0.35 -3.29 5.33; H22 1.30 -3.61 4.74; H23 1.00 -3.43 6.48; N24 0.96 -1.63 5.40; C25 2.39 -1.35 5.48; H26 2.59 -0.27 5.51; H27 2.92 -1.76 4.59; H28 2.83 -1.80 6.38; C29 -2.04 0.90 4.43; H30 -2.12 1.98 4.32; C31 -1.59 0.01 3.41; H32 -1.26 0.29 2.41; C33 -1.61 -1.30 3.95; H34 -1.30 -2.20 3.42; C35 -2.06 -1.22 5.29; H36 -2.17 -2.05 5.98; C37 -2.34 0.14 5.58; H38 -2.70 0.53 6.53; Si(s) 0.81 1.08 -0.14; I(l) 1.17 -2.72 1.84; I(l) 4.19 4.57 2.06; I(l) -0.90 3.75 2.07"}}, "notes": ["Ti(N(CH3)2)3(Cp)* is bound differently on the clean face (N to 1 Si), so the two faces' values are of unlike states.", "In RPBE the reactant lies above the free molecule at this structure, so barriers and rates from that state mean little there."], "run_times": ["a search for a fragment's layers with the learned potential PET-MAD (116 atoms): 2,469 s on 16 vCPUs (AMD EPYC).", "anneals by molecular dynamics, and relaxations with a learned potential, and not DFT (104 atoms): 116 s on one shared H100.", "relaxations with a learned potential, and not DFT (104 atoms): 1 s on one shared H100.", "rev-vdW-DF2 relaxation of a slab in our DFT code, 5 runs (104 atoms): 99 to 168 s each on 16 vCPUs (AMD EPYC, Intel Xeon).", "rev-vdW-DF2 single point on a slab in our DFT code, with a search for lower electronic states, 4 runs (104 to 142 atoms): 50 to 377 s each on 16 vCPUs (AMD EPYC, Intel Xeon).", "a search for a fragment's poses with the learned potential PET-MAD (134 atoms): 1,696 s on 16 vCPUs (AMD EPYC).", "a search for a step's saddles with the learned potential PET-MAD, 2 runs (134 to 142 atoms): 1,671 to 1,994 s each on 16 vCPUs (AMD EPYC).", "a search for a fragment's poses among spectators with the learned potential PET-MAD (142 atoms): 618 s on 16 vCPUs (AMD EPYC).", "rev-vdW-DF2 search for a saddle and its ends in our DFT code, with the learned potential PET-MAD choosing the steps (142 atoms): 3,076 s on 16 vCPUs (Intel Xeon).", "r²SCAN+rVV10 single point on a slab in our DFT code, with a search for lower electronic states, 2 runs (104 to 142 atoms): 124 to 563 s each on 16 vCPUs (AMD EPYC, Intel Xeon).", "optB88-vdW single point on a slab in our DFT code, with a search for lower electronic states, 2 runs (104 to 142 atoms): 45 to 54 s each on 16 vCPUs (AMD EPYC).", "RPBE single point on a slab in our DFT code, with a search for lower electronic states, 2 runs (104 to 142 atoms): 65 to 74 s each on 16 vCPUs (Intel Xeon).", "rev-vdW-DF2 force constants of an adsorbate by finite differences in our DFT code, 7 runs (142 atoms): 867 to 3,057 s each on 16 vCPUs (AMD EPYC, Intel Xeon)."]}